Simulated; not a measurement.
{"film": "amorphous La₂Si₂O₇", "guest": "Ta", "charge": "+5", "method": "Plane-wave PAW DFT in our DFT code, at Γ, in fixed periodic cells with one added atom of the guest. Many starts were proposed by a learned potential, and r²SCAN found every structure here, with a cutoff of 330 eV, coarse grids and a held total spin. Energies are single points at those structures, with a free spin and the program's search for lower electronic states, in r²SCAN, r²SCAN+rVV10 and PBEsol at 570 eV, and in HSE06 and DD-PBE0 at 510 eV. (The cutoffs are smooth, and the program's warnings quote their upper ends, 10% higher.) Another method may prefer another site, spin or path than r²SCAN's. DD-PBE0 is PBE0 with 1/ε∞ of exact exchange, here 0.31. A full shell with a wide gap was tested for a magnetic state only in r²SCAN. There is no spin–orbit coupling, and no thermal or zero-point term. A cell's highest filled and lowest empty Kohn–Sham levels are given where they lie at the guest, shifted for its images, which can put them outside the gap.", "cells": "The film is modelled by 6 periodic cells, with no surface, which were chosen from 8 for a low energy, a wide gap and few dangling bonds. First the learned potential PET-MAD-S 1.6 quenched them from the melt at a median rate of about 70 K/ps, with springs to keep hot anions from pairing. r²SCAN, in an earlier build of our DFT code, then aged each by keeping whichever of over 100 local disturbances lowered it, and r²SCAN+rVV10 relaxed it to zero stress. This record uses 2 of them.", "check_against_measurements": "This film and charge haven't been checked. In the method's main check, which it missed, singly charged ions' barriers in SiO₂ and As₂Se₃ were about a quarter too low. Six looser comparisons were from 56% too low to 31% too high, and four disputed or doubtful measurements were missed by factors of 2 to 9.", "known_errors": "Cells' barriers scatter by a median 21% of their mean. A missed chain leaves a barrier too high, and a missed site too low. Searched twice as hard from another seed, 11 barriers under 2.8 eV moved by a mean of 7% (37% at worst). Higher ones are usually too high: 11 moved by a mean of 12% (39% at worst), mostly downwards. The RPA, at r²SCAN's structures, differed from 113 full shells' barriers by a mean of 4%, and VASP's r²SCAN from 14 barriers by 1%. In cells four times as large, 9 barriers at charge +1 moved by a mean of 1.4%, and 3 other saddles weren't found again. Real films have rarer and deeper traps, and other defects, than a few small cells do.", "film_alone": {"atoms_in_a_cell": {"La": 20, "O": 70, "Si": 20}, "density_g_per_cm3": 4.71, "r²SCAN_permittivity_at_Γ_as_a_median_of_three_cells": {"static": 13.55, "optical": 3.24}, "gap_at_Γ_eV": {"r²SCAN": 4.78, "r²SCAN+rVV10": 4.72, "PBEsol": 4.19, "HSE06": 6.01, "DD-PBE0": 7.32}}, "definitions": "A cell's barrier is the highest top on the lowest chain of hops found that takes the guest from its lowest site to a site at least 10 Å away, and counts from the lowest site. The search, in r²SCAN, pulled the guest from the low sites in many directions, ran elastic bands between some of them, converged the saddles that mattered, and relaxed to both sides of each. The other methods were run only at the first site and r²SCAN's one or two highest tops, so they can miss their own highest. It's that atom's own barrier, with no field and no other defect. The charge is the whole cell's, and the barrier has no correction for its images. The film's strain energy is that of its atoms as they stand, with the guest taken away, over the untouched film. Its lasting change compares the last site with the first, each emptied and relaxed. Two of the film's atoms count as bonded up to 0.33 Å over their covalent radii's sum, unless both are Si, Ge, B or P and they share two or more N, O or C neighbours. A bond is listed as broken or made only if their distance also changes by over 0.5 Å, and a metal's contacts with metals, Si or Ge aren't listed.", "this_charge's_mean_energy_over_the_stablest_at_mid-gap_eV": {"r²SCAN": 0.0, "HSE06": 0.0}, "methods_spread_percent_of_r²SCAN's": 14, "methods_agree_on_the_cells'_order": true, "by_cell": {"cell 2": {"search": "721 pulls (99 of them drawing together atoms of the film that had lost a bond) and 12 bands met 444 sites and 40 converged saddles, in 38,830 force calls, of which the last 7,562 gained little or nothing. It had gone on from a lower site that was found after it first ended.", "r²SCAN": {"lowest_site": {"film's_bonds_changed": {"broken": {"La–O": 41, "Si–O": 3}, "made": {"La–O": 39, "Si–O": 3}}, "neighbours_Å": "O 1.79, O 1.92, O 1.92, O 1.99, O 2.13", "guest's_Bader_charge_e": 2.9, "cell's_moment_μB": 0, "lowest_empty_level": {"over_the_film's_valence_edge_eV": 3.63, "share_on_the_guest": 0.34}, "film's_strain_energy_eV": 14.14, "atoms_within_3.6_Å_of_the_guest_xyz": "O -1.46 -0.93 0.45; O 1.37 -0.42 1.28; O 0.63 -1.45 -1.09; O 0.07 1.39 -1.42; O -0.60 1.65 1.21; La -0.94 -3.11 -0.17; Si 1.29 1.71 -2.49; Si -1.32 1.55 2.66; O -3.02 1.38 -0.94; O 1.95 0.35 -3.00"}, "highest_top": {"distance_from_the_lowest_site_Å": 8.2, "film's_bonds_changed_since_then": {"broken": {"La–O": 23}, "made": {"La–O": 20, "Si–O": 1}}, "neighbours_Å": "O 1.86, O 1.88, O 1.91, O 1.99, O 2.17", "guest's_Bader_charge_e": 2.96, "cell's_moment_μB": 0, "lowest_empty_level": {"over_the_film's_valence_edge_eV": 2.4, "share_on_the_guest": 0.54}, "film's_strain_energy_eV": 15.82}, "hops": [{"top_eV": 3.36, "top_is": "the highest point of a pull or a band, as no saddle converged", "neighbours_at_the_top_Å": "O 1.82, O 1.86, O 1.97, O 1.98, O 2.76", "next_site_eV": 1.55, "neighbours_there_Å": "O 1.83, O 1.92, O 1.93, O 1.94, O 2.09", "guest_moves_Å": 1.6, "film's_largest_move_Å": 2.5, "lesser_sites_passed": 2}, {"top_eV": 4.14, "neighbours_at_the_top_Å": "O 1.83, O 1.99, O 2.03, O 2.05, O 2.09, O 2.23, O 2.42", "next_site_eV": 1.02, "neighbours_there_Å": "O 1.90, O 1.92, O 1.98, O 2.02, O 2.04, O 2.14", "guest_moves_Å": 1.3, "film's_largest_move_Å": 2.7, "lesser_sites_passed": 6}, {"top_eV": 3.92, "top_is": "the highest point of a pull or a band, as no saddle converged", "neighbours_at_the_top_Å": "O 1.84, O 1.86, O 1.99, O 2.04, O 2.04, O 2.43", "next_site_eV": 0.41, "neighbours_there_Å": "O 1.77, O 1.83, O 2.02, O 2.05, O 2.15", "guest_moves_Å": 4.4, "film's_largest_move_Å": 3.9, "lesser_sites_passed": 11}, {"top_eV": 3.59, "neighbours_at_the_top_Å": "O 1.76, O 1.95, O 2.04, O 2.07, O 2.25, O 2.61", "next_site_eV": 1.89, "neighbours_there_Å": "O 1.74, O 1.97, O 1.99, O 1.99, O 2.09, O 2.58", "guest_moves_Å": 2.8, "film's_largest_move_Å": 1.7, "lesser_sites_passed": 5}, {"neighbours_at_the_top_Å": "O 1.86, O 1.88, O 1.91, O 1.99, O 2.17", "next_site_eV": 2.57, "neighbours_there_Å": "O 1.79, O 1.93, O 1.95, O 2.07, O 2.08, O 2.26", "guest_moves_Å": 4.0, "film's_largest_move_Å": 4.9, "lesser_sites_passed": 7}, {"top_eV": 4.23, "neighbours_at_the_top_Å": "O 1.83, O 1.87, O 2.00, O 2.02, O 2.06, O 2.60", "next_site_eV": 3.08, "neighbours_there_Å": "O 1.78, O 1.85, O 1.91, O 2.00, O 2.29", "guest_moves_Å": 1.9, "film's_largest_move_Å": 2.4}], "film's_bonds_changed_at_the_end": {"broken": {"La–O": 29}, "made": {"La–O": 29}}, "lasting_change_in_the_film_eV": 0.69}}}, "doubts": ["Some of these results are doubtful; see the notes after them."], "notes_on_the_results": {"doubts": ["The highest top in cell 1 is the highest point of a pull or a band, as no saddle converged, so it's rough."]}, "run_times": ["further relaxations at one charge, in r²SCAN at the searches' cutoff, in our DFT code, 2 runs (111 atoms): 92 to 114 s each on one H100.", "a stretch of the search for hops, in r²SCAN at the searches' cutoff, in our DFT code, 11 runs (111 atoms): 381 to 4,233 s each on one H100.", "searches for saddles and their ends with a learned potential, and not DFT, 8 runs (111 atoms): 492 to 1,077 s each on one shared H100.", "bands that could complete a lower chain, in r²SCAN at the searches' cutoff, in our DFT code (111 atoms): 69 s on one H100.", "relaxations of the film with the guest taken out, in r²SCAN at the searches' cutoff, in our DFT code, 4 runs (110 atoms): 556 to 1,456 s each on 4 vCPUs (AMD EPYC 9755).", "single points in r²SCAN, with the search for lower states, in our DFT code, 10 runs (110 to 111 atoms): 159 to 1,615 s each on 8 vCPUs (AMD EPYC 9755).", "single points in r²SCAN, then r²SCAN+rVV10, then PBEsol, with the search for lower states, in our DFT code, 5 runs (111 atoms): 171 to 217 s each on 8 vCPUs (AMD EPYC 9755).", "single points in HSE06, then DD-PBE0, with the search for lower states, in our DFT code, 5 runs (111 atoms): 16 to 19 s each on one H100.", "single point with r²SCAN, then the RPA, in our DFT code, 2 runs (111 atoms): 53 to 55 s each on one H100."]}